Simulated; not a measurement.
{"formula": "Ba3Pt3Zn", "space_group": "C2/m", "property": "orbital make-up of the electronic states", "method": {"name": "r²SCAN, with Löwdin's projections of the states", "program": "our DFT code", "known_error": "In our tests on 61 crystals, our DFT code and VASP agreed within 0.05 eV on a centre and 1 point on a share nine times in ten, but another choice of orbitals often changes a share by 10 to 60% of itself, and typically moves a centre by 0.1 eV, or by 0.3 for an early metal's d and 0.7 for a metal's p."}, "notes": ["Our DFT code projects the states on free atoms' orbitals, made orthogonal by Löwdin's method, and our own script averages over energy, so counts and shares are approximate.", "A shell's centre is the mean energy of the middle 80% of its filled states, over all its element's atoms, and its marks are the means around their 10% and 90% points. Its count includes its share of the bonds, so a formally empty shell has one too.", "In our tests against measurement (in arXiv:1505.05245 and arXiv:2007.11150), r²SCAN put the d states of Zn and Cd 1.6 to 3.2 eV too high.", "Energies are from the Fermi level, and states are counted down to −12 eV, or −17 for Ba 5p and Zn 3d. A shell may have gaps between its marks, so its centre is a mean and needn't be a level. Weight in a distant band can pull a mark far out, and the centre too.", "Densities of states are of both spins, and are converged to about 5%, except beside narrow peaks and in dips. Those at the Fermi level are averaged over about 0.1 eV, so beside a steep edge they take in its tail.", "The empty d shell of Ba is projected on for the shares, and not for the counts.", "The d shell of Ba is wide enough to take in part of the neighbours' states, so its weight at the Fermi level can be too high.", "These states are calculated without spin–orbit coupling, which would split Ba 5p and Pt 5d."], "caution": "Some of these results are doubtful; see the notes after them.", "values": {"filled_shells": {"Ba 5p": {"electrons_per_atom": 6.0, "centre_eV": -13.75, "lower_mark_eV": -14.2, "upper_mark_eV": -13.3}, "Pt 5d": {"electrons_per_atom": 9.5, "centre_eV": -2.67, "lower_mark_eV": -3.6, "upper_mark_eV": -1.6}, "Zn 3d": {"electrons_per_atom": 10.0, "centre_eV": -7.25, "lower_mark_eV": -7.3, "upper_mark_eV": -7.1}}, "states_at_the_fermi_level_per_eV_per_atom": 0.36, "mean_states_per_eV_per_atom_in_ranges_from_the_fermi_level": {"−1.5 to 0 eV": 0.43, "−0.3 to 0 eV": 0.28, "0 to 0.3 eV": 0.34, "0 to 1.5 eV": 0.62}, "shares_at_the_fermi_level_percent": {"Ba 5d": 43, "Pt 5d": 14, "the rest": 43}, "states_at_the_fermi_level_per_eV_per_atom_of_its_element": {"Ba 5d": 0.36, "Pt 5d": 0.12, "Zn 3d": 0.006}}, "structure": {"cell": {"a": 11.675, "b": 4.503, "c": 15.604, "beta": 111.5}, "sites": [["Ba", "4i", 0.0157, 0, 0.2663], ["Ba", "4i", 0.1758, 0, 0.5767], ["Ba", "4i", 0.3563, 0, 0.881], ["Pt", "4i", 0.0947, 0, 0.9593], ["Pt", "4i", 0.3164, 0, 0.2552], ["Pt", "4i", 0.4661, 0, 0.5799], ["Zn", "4i", 0.3285, 0, 0.0858]], "relaxed_in": "r²SCAN", "starting_structure": "a calculated one from the Alexandria database"}, "ground_state": {"method": "r²SCAN", "program": "our DFT code", "energy_above_hull_meV_per_atom": 45, "magnetic_order": "none"}, "notes_on_the_results": {"notes": ["Within 1.5 eV of the Fermi level the density of states, per eV and atom and averaged over about 0.1 eV, is highest (0.89) at −1.20 eV. Within 1.5 eV of the Fermi level it is lowest (0.21) at −0.40 eV.", "The rest of the states lies in shells that aren't named, such as most elements' outer s, or in no orbital, as between the atoms. At the Fermi level it is so large that the named shells are a poor description. Most metals' empty p shells aren't projected on, so their neighbours' counts and shares take in part of that weight."]}, "run_times": {"this_property": ["Our DFT code, r²SCAN single point with density of states, 2 runs (14 atoms, 9×9×9 k-mesh, 16×16×16 k-mesh for the density of states): 11 to 12 min each on 16 vCPUs (Intel Xeon).", "Of these, the runs added for the analysis of the shells (methods run: r²SCAN) used 3.0 vCPU-hours.", "Of these, the runs added for the analysis of the Fermi level (methods run: r²SCAN) used 3.1 vCPU-hours.", "A calculation may also rest on runs that weren't added for it."]}}